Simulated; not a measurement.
{"formula": "K2UPuN4", "space_group": "P2/m", "property": "magnetic ground state among collinear orders", "method": {"name": "r²SCAN", "program": "dft", "known_error": "On compounds of Ce, Yb and the actinides in our tests, it told rightly whether a magnet has a net moment or is an antiferromagnet in 29 of 41, and gave moments to 30 of 43 that have no magnetic order."}, "notes": ["The moments are spins alone, and a site's is that within a sphere whose radius is about 0.4 of its atom's shortest bond.", "A label such as N1 counts that element's sites, in the structure's order.", "The values with spin–orbit coupling rest on a further run, with no atom moved and the spins started along c. All the others leave it out. A small change in an actinide's spin doesn't show that the coupling matters little.", "A partly filled 5f shell has several states in r²SCAN, and a calculation can end in one that is up to 0.1 eV per atom above the lowest, with another gap and another ranking of the magnetic orders. In our tests against measurement, r²SCAN bound U₂N₃ too strongly, by 0.12 to 0.15 eV per atom, though it had UN's formation energy right.", "The moments on plutonium are the spins alone, without the orbital moment, which opposes the spin and is usually as large or larger. The real moments on plutonium, and their order, may be quite different, or they may vanish.", "r²SCAN puts the filled 5f levels of plutonium too high and the empty ones too low, so the real gap may be much wider than r²SCAN's.", "With spin–orbit coupling a gap in r²SCAN is usually too narrow, so it needn't be nearer the real one than the gap without."], "caution": "Some of these results are doubtful; see the notes after them.", "values": {"magnetic_order": "ferromagnetic", "kind_of_order_is_decided_in_this_method": false, "net_moment_μB_per_formula_unit": 4.0, "magnetisation_T": 0.34, "site_moments_μB": {"U": 0.12, "Pu": 3.63, "N1": -0.04, "N2": -0.11}, "with_spin_orbit": {"sizes_of_spin_moments_μB": {"Pu": 3.43}, "net_spin_moment_μB_per_formula_unit": 3.82}, "without_it_on_the_same_k_points": {"sizes_of_spin_moments_μB": {"Pu": 3.63}, "net_spin_moment_μB_per_formula_unit": 4.0}, "list_of_orders": [{"order": "spins opposed in all of the Pu–Pu pairs at 3.55 Å, none at 6.09 Å and all at 6.66 Å", "energy_meV_per_magnetic_atom": -91}, {"order": "spins opposed in all of the Pu–Pu pairs at 3.55 Å, all at 6.09 Å and none at 6.66 Å", "energy_meV_per_magnetic_atom": -90}, {"order": "spins opposed in all of the Pu–Pu pairs at 3.55 Å, none at 6.09 Å and none at 6.66 Å", "energy_meV_per_magnetic_atom": -90}, {"order": "spins opposed in all of the Pu–Pu pairs at 3.55 Å, all at 6.09 Å and all at 6.66 Å", "energy_meV_per_magnetic_atom": -89}, {"order": "parallel spins", "energy_meV_per_magnetic_atom": 0}]}, "structure": {"cell": {"a": 6.104, "b": 3.536, "c": 6.684, "beta": 108.08}, "sites": [["K", "1a", 0, 0, 0], ["K", "1e", 0.5, 0.5, 0], ["U", "1f", 0, 0.5, 0.5], ["Pu", "1g", 0.5, 0, 0.5], ["N", "2m", 0.204, 0, 0.6641], ["N", "2n", 0.2611, 0.5, 0.3409]], "relaxed_in": "r²SCAN", "starting_structure": "a calculated one from the Alexandria database"}, "ground_state": {"method": "r²SCAN", "program": "dft", "energy_above_hull_meV_per_atom": 0}, "notes_on_the_results": {"notes": ["By their coarse meshes of k-points, the list's energies can be several meV off.", "The magnetic order is undecided, since the states that were compared may fill their orbitals differently. The values are for the one that ends lowest.", "This is the lowest state found from nine collinear starts. The list's distances and energies, per Pu, are from rougher runs with fewer k-points, on the structure relaxed from parallel spins. With the two compared states relaxed and with the full k-points, the best other state lies 33 meV per Pu higher. The list leaves out further states, from −0.4 up.", "The rougher runs and the final ones disagree by far more than their k-points explain, so they probably reached different fillings of the orbitals. So the differences from parallel spins in the list aren't couplings of the spins, and the order is in doubt."]}}